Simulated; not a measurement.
{"formula": "CuAl5Se8", "space_group": "F-43m", "property": "orbital make-up of the electronic states", "method": {"name": "r²SCAN, with Löwdin's projections of the states", "program": "our DFT code", "known_error": "In our tests on 61 crystals, our DFT code and VASP agreed within 0.05 eV on a centre and 1 point on a share nine times in ten, but another choice of orbitals often changes a share by 10 to 60% of itself, and typically moves a centre by 0.1 eV, or by 0.3 for an early metal's d and 0.7 for a metal's p."}, "notes": ["Our DFT code projects the states on free atoms' orbitals, made orthogonal by Löwdin's method, and our own script averages over energy, so counts and shares are approximate.", "A shell's centre is the mean energy of the middle 80% of its filled states, over all its element's atoms, and its marks are the means around their 10% and 90% points. Its count includes its share of the bonds, so a formally empty shell has one too.", "Energies are from the valence-band top, and states are counted down to −12 eV, or −17 for Al 3p and Se 4p. A shell may have gaps between its marks, so its centre is a mean and needn't be a level. Weight in a distant band can pull a mark far out, and the centre too.", "The shares of the highest filled and the lowest empty state are means over any states that are degenerate with them. Those within 0.3 eV can differ, since a flatter band nearby can outweigh that state.", "These states are calculated without spin–orbit coupling, which would split Se 4p.", "The remaining notes are on the crystal's structure and ground state.", "r²SCAN puts Cu's and Ag's filled d levels too high, so such a compound's gap is typically 0.6 to 1.1 eV too narrow, and can close."], "caution": "Some of these results are doubtful; see the notes after them.", "values": {"filled_shells": {"Cu 3d": {"electrons_per_atom": 9.8, "centre_eV": -1.36, "lower_mark_eV": -2.9, "upper_mark_eV": -0.3}, "Al 3p": {"electrons_per_atom": 1.7, "centre_eV": null, "lower_mark_eV": null, "upper_mark_eV": -2.1}, "Se 4p": {"electrons_per_atom": 4.6, "centre_eV": -3.2, "lower_mark_eV": -6.1, "upper_mark_eV": -1.0}}, "shares_within_0.3_eV_of_the_valence_band_top_percent": {"Se 4p": 51, "Cu 3d": 42, "Al 3p": 2, "the rest": 4}, "shares_within_0.3_eV_of_the_conduction_band_bottom_percent": {"Al 3p": 20, "Se 4p": 17, "Cu 3d": 3, "the rest": 60}, "shares_of_the_highest_filled_state_percent": {"Se 4p": 55, "Cu 3d": 37, "Al 3p": 3, "the rest": 5}, "shares_of_the_lowest_empty_state_percent": {"Al 3p": 8, "Se 4p": 7, "the rest": 86}}, "structure": {"cell": {"a": 10.544}, "sites": [["Cu", "4a", 0, 0, 0], ["Al", "4c", 0.25, 0.25, 0.25], ["Al", "16e", 0.632, 0.632, 0.632], ["Se", "16e", 0.3834, 0.3834, 0.3834], ["Se", "16e", 0.8688, 0.8688, 0.8688]], "relaxed_in": "r²SCAN", "starting_structure": "a calculated one from the Materials Project"}, "ground_state": {"method": "r²SCAN", "program": "our DFT code", "energy_above_hull_meV_per_atom": 30, "magnetic_order": "none"}, "notes_on_the_results": {"notes": ["Part of Al 3p lies far down, among the s bands, which pull its lower mark down to −13.8 eV, and can pull its centre too, which comes out at −6.53 eV, so neither is given as a value.", "The rest of the states lies in shells that aren't named, such as most elements' outer s, or in no orbital, as between the atoms. At the conduction-band bottom it is so large that the named shells are a poor description. Most metals' empty p shells aren't projected on, so their neighbours' counts and shares take in part of that weight.", "The remaining notes are on the crystal's structure and ground state.", "The crystal lies 30 meV per atom above another structure of this formula, one built by analogy with a form of CuIn₅Te₈, in space group C2."]}, "run_times": {"this_property": ["Our DFT code, r²SCAN single point with density of states (14 atoms, 4×4×4 k-mesh, 9×9×9 k-mesh for the density of states): 15 s on 16 vCPUs (AMD EPYC)."]}}